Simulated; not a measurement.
{"formula": "RbRuCl6", "space_group": "R-3m", "property": "Bader charges", "method": {"name": "r²SCAN+rVV10, with Bader's analysis of the density", "program": "our DFT code", "known_error": "In our tests on over 100 crystals, our DFT code's and VASP's mean charges of an element differed by 0.01 e in the median, and by about 0.3 e at most, in perchlorates, where our DFT code's match a calculation with all the electrons."}, "notes": ["A Bader charge is not an oxidation state: in a salt it's usually smaller, and in an alloy it also counts how the atoms share the space.", "Our own script averages the atoms' charges, and gives any maximum of the density on a bond between two like atoms of a non-metal or metalloid to those atoms.", "The remaining notes are on the crystal's structure and ground state.", "Without a U, the gap in r²SCAN+rVV10 of a compound with moments on an open d shell can be several times too narrow.", "r²SCAN+rVV10 can choose the wrong magnetic order, or give one to a crystal that really has none."], "caution": "The crystal's structure or ground state is in some doubt; see the notes after the results.", "structure": {"cell": {"a": 9.354, "c": 8.361}, "sites": [["Rb", "3a", 0, 0, 0], ["Ru", "3b", 0, 0, 0.5], ["Cl", "18h", 0.1158, 0.8842, 0.6598]], "relaxed_in": "r²SCAN+rVV10", "starting_structure": "a calculated one, made by putting other elements into a structure from the Materials Project or the Crystallography Open Database and relaxing it with the learned potential PET-OMat"}, "values": {"mean_charges_e": {"Rb": 0.89, "Ru": 1.58, "Cl": -0.41}, "mean_basin_volumes_Å3": {"Rb": 26.5, "Ru": 11.8, "Cl": 28.8}}, "ground_state": {"method": "r²SCAN+rVV10", "program": "our DFT code", "energy_above_hull_meV_per_atom": 25, "magnetic_order": "antiferromagnetic"}, "notes_on_the_results": {"notes": ["The remaining notes are on the crystal's structure and ground state.", "The crystal lies 25 meV per atom above another structure of this formula, one from our own calculations in space group C2/c.", "The ground state leaves out spin–orbit coupling, which is strong on Ru, and can change or remove the moments, and with them the order and any gap."]}, "run_times": {"this_property": ["Our DFT code, r²SCAN+rVV10 single point with Bader charges (16 atoms, 108 k-points, spin-polarised): 17 s on 16 vCPUs (AMD EPYC)."]}}